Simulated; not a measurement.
{"formula": "Y2IrIn", "space_group": "P4/mmm", "property": "optical response and colour of a metal", "method": {"name": "r²SCAN", "program": "dft", "known_error": "In our tests on 21 metals, its reflectance near 633 nm missed the measured one by 4 percentage points in the median, but by 19 to 28 in copper, TiN and AuAl₂, and in an earlier test by 38 in VN."}, "notes": ["The spectrum is that of independent particles, without local fields or spin–orbit coupling. The free electrons' damping isn't calculated, but taken as 0.1 eV. The transitions between bands are smeared by 0.1 eV, and their lifetimes, which would smooth peaks and dips, are left out.", "A reflectance is a flat surface's at normal incidence, and the colour is that of its mirror reflection in daylight. They and ε are means over polarisations. The film is free-standing and has that mean ε, and the sunlight is AM1.5G. The sphere is far smaller than the wavelength, and a value for a range is a mean over photon energy.", "The lowest plasmon is taken as the first energy at which ε₁ rises through zero with an ε₂ under 2, or under 5 if that zero is sharp. The strongest peak of energy loss can lie far higher. Over 8 eV ε₁ often grazes zero, so the plasmon can be many eV wide, and another zero could have counted. Its energy hasn't been tested against measurement."], "structure": {"cell": {"a": 3.427, "c": 7.992}, "sites": [["Y", "2g", 0, 0, 0.211], ["Ir", "1c", 0.5, 0.5, 0], ["In", "1d", 0.5, 0.5, 0.5]], "relaxed_in": "r²SCAN", "starting_structure": "a calculated one from the Alexandria database"}, "values": {"unscreened_plasma_energy_of_free_electrons_eV": 4.69, "least_unscreened_plasma_energy_over_polarisations_eV": 4.07, "polarisation_of_plasmon_and_onset": "across c", "lowest_plasmon_eV": 12.52, "interband_onset_eV": null, "reflectance_percent": {"450 nm": 46, "550 nm": 46, "633 nm": 51, "650 nm": 52}, "permittivity_at_633_nm": {"ε1": -1.8, "ε2": 14}, "interband_ε2": {"0.5 eV": 41, "0.75 eV": 28, "1 eV": 26, "1.25 eV": 28, "1.5 eV": 19, "2 eV": 13, "3 eV": 13, "5 eV": 9.5}, "plasmonic_quality_−ε1/ε2_at_633_nm": 0.13, "colour_CIELAB": {"L*": 74, "a*": 2, "b*": 1, "C*": 2}, "sunlight_absorbed_by_an_opaque_piece_percent": 43, "daylight_through_a_10_nm_film_percent": 32, "width_of_hyperbolic_range_eV": 0.0, "absorption_of_a_small_sphere_in_water_um2_per_um3": {"400 to 700 nm": 18, "700 to 1350 nm": 6.5}, "mean_interband_ε2_from_800_to_2500_nm": 27}, "ground_state": {"method": "r²SCAN", "program": "dft", "energy_above_hull_meV_per_atom": 43, "magnetic_order": "none"}, "notes_on_the_results": {"notes": ["The free electrons' plasma energy is 4.69 eV (5.0 across c and 4.1 along c). The plasmon is given for light polarised across c, where the crystal conducts best. That polarisation's ε₁ first rises through zero at 1.99 eV, but with an ε₂ of 14 that is too damped to count as a plasmon. The lowest zero that is sharp, or has little loss, is the plasmon at 12.52 eV.", "For light polarised across c, the ε₂ of the transitions between bands is already over 1 at 0.3 eV, the lowest energy that is looked at, so no onset is given. A clear window, in which it stays under 1 just above the plasmon, is looked for only where the plasmon lies under 5 eV.", "At 633 nm, depending on the polarisation, it reflects 49% across c and 55% along c, a contrast of 6 points.", "The absorption of a small sphere of it in water has no strong, clear peak between 0.5 and 5 eV, but rises to 57 μm² per μm³ by 5 eV. The sphere's plasmon needs ε₁ near −3.5 and a small ε₂.", "From 3.58 eV to 5.08 eV, ε₁ is negative for one polarisation and positive for another, and that is the widest of several such stretches. But to count as hyperbolic it has to be larger in size than ε₂ in both, and no such range is 0.05 eV wide. Within that stretch it comes nearest at 4.68 eV, where ε is −3.2 + 9.5i across c and 3.0 + 10i along c."]}, "run_times": {"this_property": ["r²SCAN single point with independent-particle optics (4 atoms, 648 k-points, 324-point k-mesh for the optics, 70 bands, k·p interpolation between the k-points): 37 s on 4 vCPUs (AMD EPYC)."]}}